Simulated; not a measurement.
{"formula": "Nb3Mn8Al", "space_group": "Cm", "property": "altermagnetism and spin splitting", "method": {"name": "r²SCAN", "program": "dft", "known_error": "Its classing of a given order agreed with a second analysis for all 137 antiferromagnets in our tests, so it is as sure as the calculated order and structure."}, "notes": ["The remaining notes are on the crystal's structure and ground state.", "A non-collinear magnetic order, of which none was calculated, may be lower.", "r²SCAN can give a metal moments that are too large, or that the real one lacks, and can choose the wrong order."], "structure": {"cell": {"a": 8.536, "b": 5.054, "c": 7.943, "beta": 90.34}, "sites": [["Nb", "2a", 0, 0, 0], ["Nb", "2a", 0.0053, 0, 0.6434], ["Nb", "2a", 0.3178, 0, 0.1456], ["Mn", "2a", 0.49, 0, 0.8186], ["Mn", "2a", 0.6586, 0, 0.0706], ["Mn", "2a", 0.6674, 0, 0.5713], ["Mn", "2a", 0.838, 0, 0.3174], ["Mn", "4b", 0.0759, 0.246, 0.328], ["Mn", "4b", 0.2514, 0.2466, 0.8222], ["Al", "2a", 0.3271, 0, 0.5093]], "relaxed_in": "r²SCAN", "starting_structure": "a calculated one from the Materials Project"}, "values": {"is_altermagnet": false, "largest_spin_moment_within_a_sphere_μB": 2.88}, "ground_state": {"method": "r²SCAN", "program": "dft", "energy_above_hull_meV_per_atom": 28, "magnetic_order": "antiferromagnetic"}, "notes_on_the_results": {"notes": ["In the calculated order, spins are opposed in all of the Mn4–Mn5 pairs at 2.38 Å and in all of the Mn1–Mn6 pairs at 2.39 Å. An element's sites are numbered as they come in the structure. The real crystal's pattern can be another.", "It isn't an altermagnet, since a translation takes one spin's atoms to the other's, which makes the two spins' bands the same at every k-point. None of the orders that were searched is one.", "The remaining notes are on the crystal's structure and ground state.", "The crystal's relaxation began in space group P3m1 with 12 atoms in the primitive cell, and didn't keep that symmetry."]}}